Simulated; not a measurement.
{"property": "adsorption energy", "adsorbate": "In(acac)3", "adsorbate_name": "tris(acetylacetonato)indium", "adsorbate_formula": "C15H21InO6", "surface": "bare wurtzite ZnO(10-10)", "series": ["Adsorption of compounds of In on bare wurtzite ZnO(10-10), changing the ligands", "Adsorption of In(acac)3 on bare oxides, changing the oxide"], "definition": "The energy of the slab with one adsorbate, less those of the relaxed clean slab and the free adsorbate, so that a negative one means binding. It has no zero-point, thermal or spin–orbit term.", "method": "Plane-wave PAW DFT, with a dipole correction and Gaussian smearing of 0.01 eV, extrapolated to none. r²SCAN+rVV10 relaxed the slabs at a cutoff of 570 eV with the Γ point. rev-vdW-DF2, RPBE-D3, HSE06-D3 and ωB97M-V are self-consistent single points on those structures, at 510 eV (570 for ωB97M-V). D3 is the dftd3 library's, with zero damping for RPBE and Becke–Johnson damping for HSE06. The free adsorbate is in a box, at Γ, relaxed from a conformer that the learned potential OrbMol chose. The DFT code's cutoffs are the middle of a smooth edge, and its single points have its search for lower electronic states. The slab's runs have no spin, and that with the adsorbate was tested for a magnetic state.", "slab": "The slab was cut from the bulk crystal, with 4 bilayers, of which the lowest 2 are held. Its back is bare and relaxed. Its pattern was then repeated in a wider cell. Its cell has 88 Zn and 88 O, and one adsorbate on one side, which is 0.54 per nm².", "search": "The learned potential PET-MAD with D3 and another learned potential proposed poses from 240 starts and 64 further moves. DFT took a few steps in 10 trials, and went on to relax 4. The search was for the whole molecule, and didn't look for its reactions, whose products may lie much lower. Starts were put in contact, so a barrier may lie between the gas and a structure here.", "known_errors": "Against 25 measured energies of small molecules on bare MgO, TiO₂ and ZnO, r²SCAN+rVV10 passed our check. It missed them by 0.12 eV on average (20% of their mean), always binding too strongly, and changes between like cases by 0.08 eV (23%). The other methods' errors in the energies were 9% in rev-vdW-DF2, 17% in RPBE-D3, 24% in HSE06-D3 and 19% in ωB97M-V. None of those adsorbates had In, so this case counts as unchecked. In 76 adsorptions of molecules on silicon and, less often, its oxide and nitride, mostly weak ones, the mean differences from our values corrected to CCSD(T) were 8% (0.05 eV) for r²SCAN+rVV10, 10% for rev-vdW-DF2, 12% for ωB97M-V, 15% for RPBE-D3 and 17% for HSE06-D3. In 70 random cases, two searches that were at least as thorough as this one differed by over 0.05 eV in five (by up to 1.2 eV, or about 50%), and in a sixth only one of them found a minimum with the molecule whole. So a lower structure is missed in a few per cent or more. In 25 cases, 1.3 to 2 times the area moved the energy by 0.02 eV on average (1%), and 0.19 at most. In 27 cases on nine crystalline faces, a slab half as thick again moved it by 0.01 eV on average (1%) and 0.08 at most, but on rutile TiO₂(110) the thickness moved it by up to 0.3 eV (12%).", "doubts": ["Some of these results are doubtful; see the notes after them."], "adsorption_energy_eV": {"r²SCAN+rVV10": -4.12, "rev-vdW-DF2": -3.39, "RPBE-D3": -3.7, "HSE06-D3": -4.06, "ωB97M-V": -4.26}, "agreement": "The 5 functionals agree on the sign. They span 0.87 eV, or 21% of r²SCAN+rVV10's value.", "in_r²SCAN+rVV10": {"geometry": {"about": "A bond here is a distance within 0.4 Å of the sum of two covalent radii, or 0.3 Å with H.", "binding": "Its In is bonded to 2 O of the surface; 4 of its O are each bonded to 1 Zn of the surface. Within the adsorbate 1 In–O bond opened.", "bonds_to_the_surface": {"adsorbate In (which had bonds to 6 O) to surface O (which had bonds to 3 Zn)": {"ang": [2.14, 2.23], "bond_index_ICOBI": [0.49, 0.46]}, "adsorbate O (which had bonds to 1 C and 1 In) to surface Zn (which had bonds to 3 O)": {"ang": [2.0, 2.08, 2.08, 2.09], "bond_index_ICOBI": [0.18, 0.14, 0.15, 0.16]}}, "height_of_its_lowest_O_over_the_outermost_O_ang": 1.51, "its_most_changed_bonds_free_and_adsorbed_ang": {"In–O": [[2.14, 3.994], [2.138, 2.481], [2.142, 2.413], [2.138, 2.245]], "C–O": [[1.271, 1.312], [1.271, 1.303], [1.271, 1.256], [1.271, 1.282]], "C–C": [[1.401, 1.378], [1.401, 1.42], [1.401, 1.385], [1.401, 1.414]]}, "largest_move_in_the_slab_but_for_H_ang": {"Zn": 0.44}, "shortest_distance_to_its_periodic_images_ang": 4.26}, "parts_of_the_energy_eV": {"straining_the_slab": 1.61, "straining_the_adsorbate": 3.85, "between_its_periodic_images_without_the_slab": -0.02, "joining_the_two_in_those_shapes": -9.56}, "rVV10's_term_within_the_whole_eV": -1.28, "bader_charges_e": {"net_on_the_adsorbate's_atoms": -0.05, "at_its_closest_bonds_before_and_after": {"adsorbate In (which had bonds to 6 O)": [2.09, 2.04], "surface O (which had bonds to 3 Zn)": [-1.24, -1.28], "adsorbate O (which had bonds to 1 C and 1 In)": [-1.23, -1.24], "surface Zn (which had bonds to 3 O)": [1.24, 1.35]}}, "dipole_of_the_free_adsorbate_debye": 0.27, "shift_of_the_vacuum_level_on_adsorption_eV": -1.22, "other_relaxed_structures": [{"binding": "Its In is bonded to 2 O of the surface; 3 of its O are each bonded to 1 Zn of the surface; 1 of its C is bonded to 1 Zn of the surface. Within the adsorbate 1 In–O bond opened.", "closest_bonds": ["adsorbate In (which had bonds to 6 O) to surface O (which had bonds to 3 Zn), 2.14 Å", "adsorbate O (which had bonds to 1 C and 1 In) to surface Zn (which had bonds to 3 O), 2.02 Å"], "energy_from_the_same_zero_eV": -3.87}], "structure": {"about": "In Å, from the slab's nearest atom, with z along the outward normal.", "cell_ang": [[14.2, 0.0, 0.0], [-4.99, 12.984, 0.0], [0.0, 0.0, 33.0]], "adsorbate": ["In -0.56 -2.96 1.54", "C -1.22 -0.63 5.18", "C -1.65 -1.43 3.99", "O -0.72 -2.13 3.46", "C -2.98 -1.38 3.57", "C -3.57 -2.08 2.52", "C -5.03 -1.84 2.28", "O -2.96 -2.89 1.74", "H -0.86 -1.32 5.95", "H -2.01 -0.01 5.58", "H -0.37 -0.01 4.89", "H -3.63 -0.72 4.13", "H -5.51 -2.67 1.75", "H -5.57 -1.66 3.21", "H -5.11 -0.91 1.69", "C 0.39 2.73 3.12", "C 0.54 1.36 2.53", "O -0.34 1.03 1.68", "C 1.63 0.55 2.92", "C 1.99 -0.68 2.38", "C 3.28 -1.32 2.76", "O 1.28 -1.29 1.47", "H -0.62 2.83 3.53", "H 1.13 2.94 3.89", "H 0.48 3.45 2.31", "H 2.31 0.97 3.65", "H 3.98 -1.13 1.94", "H 3.70 -0.91 3.67", "H 3.12 -2.40 2.85", "C 2.74 -5.50 3.40", "C 1.35 -5.08 3.00", "O 1.22 -3.94 2.49", "C 0.29 -6.01 3.19", "C -0.94 -5.96 2.58", "C -1.98 -6.98 2.88", "O -1.27 -5.06 1.68", "H 3.32 -4.64 3.73", "H 2.74 -6.27 4.16", "H 3.20 -5.90 2.49", "H 0.49 -6.86 3.83", "H -2.84 -6.47 3.32", "H -1.62 -7.74 3.56", "H -2.36 -7.43 1.95"], "nearest_atoms_of_the_slab": ["Zn 0.00 0.00 0.00", "Zn -1.74 -5.88 -0.17", "Zn 2.06 -2.26 -0.19", "Zn -3.84 -3.57 -0.04", "O 0.60 -3.56 -0.17", "O -3.06 -7.21 -0.09", "O -1.31 -1.48 0.04", "O 4.50 -0.13 -0.05", "Zn -6.13 -1.29 -0.44", "O 2.89 -6.00 0.01", "O 0.11 4.59 0.00", "O 1.49 -0.64 -1.11", "O -7.49 -2.50 -0.05", "O -0.65 1.60 -1.02", "O -5.24 -4.82 0.00", "Zn -0.88 -2.87 -1.29", "O -4.40 -1.91 -0.96", "O -3.62 0.98 0.02", "O -2.27 -4.21 -1.03", "Zn -2.29 2.24 -0.29", "Zn 5.16 -1.74 -0.87", "Zn -2.40 -8.81 -0.88", "Zn 0.74 2.97 -0.85", "O 2.32 2.25 -0.04", "Zn -6.78 -4.10 -0.85", "Zn 4.23 -4.78 -0.39", "O -0.07 -6.59 -0.96", "O -0.86 -9.61 -0.03"]}}, "orbital_levels_from_the_vacuum_eV": {"about": "A thin slab's edges differ from a thick crystal's, and may be those of either face. An empty level within 1.2 eV of the vacuum is left out.", "r²SCAN+rVV10": {"clean_slab_over_the_whole_zone": {"highest_filled": -5.9, "lowest_empty": -4.64}, "free_adsorbate": {"highest_filled": -5.69, "lowest_empty": -1.92}, "with_the_adsorbate_on_the_mesh": {"highest_filled": -4.7, "lowest_empty": -3.41, "shares_of_those_on_the_adsorbate": [0.0, 0.03]}}, "HSE06": {"clean_slab_over_the_whole_zone": {"highest_filled": -6.7, "lowest_empty": -4.16}, "free_adsorbate": {"highest_filled": -6.17, "lowest_empty": -1.58}, "with_the_adsorbate_on_the_mesh": {"highest_filled": -5.53, "lowest_empty": -2.96, "shares_of_those_on_the_adsorbate": [0.0, 0.02]}}}, "notes_on_the_results": {"doubts": ["It counts as whole, but has 1 In–O bond stretched by over 18%, and so has gone part of the way to a reaction."]}, "runs_below": "They are those on the slab with its adsorbate, and any that ran out of memory. The references' had like inputs, and are left out with their warnings. The first steps were stopped after six on purpose, which the DFT code can call a failure.", "run_times": ["relaxations with a learned potential, and not DFT (219 atoms): 99 s on one shared H100.", "search for poses with the learned potential PET-MAD-S 1.6.0 and D3 (219 atoms): 3,483 s on 16 vCPUs (Intel Xeon).", "r²SCAN+rVV10 first steps from several poses in the DFT code, 3 runs (219 atoms): 416 to 3,842 s each on 8 vCPUs (AMD EPYC, Intel Xeon).", "r²SCAN+rVV10 relaxation, 4 runs (219 atoms): 709 to 3,748 s each on 8 vCPUs (AMD EPYC, Intel Xeon).", "r²SCAN+rVV10 single point, 2 runs (219 atoms): 185 to 333 s each on 16 vCPUs (AMD EPYC).", "run in the DFT code that needed more memory: 58 s on 8 vCPUs (AMD EPYC).", "rev-vdW-DF2 and RPBE single points (219 atoms): 119 s on 8 vCPUs (AMD EPYC).", "HSE06 single point (219 atoms): 680 s on 16 vCPUs (AMD EPYC).", "ωB97M-V single point (219 atoms): 5,988 s on 16 vCPUs (Intel Xeon)."]}